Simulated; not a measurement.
{"formula": "ScNb4C4", "space_group": "I4/m", "property": "optical response and colour of a metal", "method": {"name": "r²SCAN", "program": "dft", "known_error": "In our tests on 21 metals, its reflectance near 633 nm missed the measured one by 4 percentage points in the median, but by 19 to 28 in copper, TiN and AuAl₂, and in an earlier test by 38 in VN."}, "notes": ["The spectrum is that of independent particles, without local fields or spin–orbit coupling. The free electrons' damping isn't calculated, but taken as 0.1 eV. The transitions between bands are smeared by 0.1 eV, and their lifetimes, which would smooth peaks and dips, are left out.", "A reflectance is a flat surface's at normal incidence, and the colour is that of its mirror reflection in daylight. They and ε are means over polarisations. The film is free-standing and has that mean ε, and the sunlight is AM1.5G. The sphere is far smaller than the wavelength, and a value for a range is a mean over photon energy.", "The lowest plasmon is taken as the first energy at which ε₁ rises through zero with an ε₂ under 2, or under 5 if that zero is sharp. The strongest peak of energy loss can lie far higher. Over 8 eV ε₁ often grazes zero, so the plasmon can be many eV wide, and another zero could have counted. Its energy hasn't been tested against measurement."], "structure": {"cell": {"a": 7.18, "c": 4.446}, "sites": [["Sc", "2a", 0, 0, 0], ["Nb", "8h", 0.1808, 0.3841, 0], ["C", "8h", 0.0992, 0.6973, 0]], "relaxed_in": "r²SCAN", "starting_structure": "a calculated one from the Alexandria database"}, "values": {"unscreened_plasma_energy_of_free_electrons_eV": 3.95, "least_unscreened_plasma_energy_over_polarisations_eV": 2.99, "polarisation_of_plasmon_and_onset": "along c", "lowest_plasmon_eV": 9.57, "interband_onset_eV": null, "reflectance_percent": {"450 nm": 48, "550 nm": 53, "633 nm": 52, "650 nm": 51}, "permittivity_at_633_nm": {"ε1": 3.7, "ε2": 21}, "interband_ε2": {"0.5 eV": 46, "0.75 eV": 46, "1 eV": 36, "1.25 eV": 32, "1.5 eV": 24, "2 eV": 21, "3 eV": 11, "5 eV": 9.5}, "colour_CIELAB": {"L*": 78, "a*": -3, "b*": 5, "C*": 5}, "sunlight_absorbed_by_an_opaque_piece_percent": 44, "daylight_through_a_10_nm_film_percent": 22, "width_of_hyperbolic_range_eV": 0.0, "absorption_of_a_small_sphere_in_water_um2_per_um3": {"400 to 700 nm": 16, "700 to 1350 nm": 5.6}, "mean_interband_ε2_from_800_to_2500_nm": 37}, "ground_state": {"method": "r²SCAN", "program": "dft", "energy_above_hull_meV_per_atom": 0, "magnetic_order": "none"}, "notes_on_the_results": {"notes": ["The free electrons' plasma energy is 3.95 eV (3.0 across c and 5.4 along c). The plasmon is given for light polarised along c, where the crystal conducts best. That polarisation's ε₁ first rises through zero at 1.76 eV, but with an ε₂ of 12 that is too damped to count as a plasmon. The lowest zero that is sharp, or has little loss, is the plasmon at 9.57 eV.", "Up to 8 eV, the mean ε₂ of the transitions between bands has a local peak of 12 at 4.1 eV. For light polarised along c, the ε₂ of the transitions between bands is already over 1 at 0.3 eV, the lowest energy that is looked at, so no onset is given. A clear window, in which it stays under 1 just above the plasmon, is looked for only where the plasmon lies under 5 eV.", "At 633 nm, depending on the polarisation, it reflects 55% across c and 45% along c, a contrast of 9 points by the unrounded values.", "The absorption of a small sphere of it in water has no strong, clear peak between 0.5 and 5 eV, but rises to 47 μm² per μm³ by 5 eV. The sphere's plasmon needs ε₁ near −3.5 and a small ε₂.", "From 0.39 eV to 1.75 eV, ε₁ is negative for one polarisation and positive for another, and that is the widest of several such stretches. But to count as hyperbolic it has to be larger in size than ε₂ in both, and no such range is 0.05 eV wide. Within that stretch it comes nearest at 0.59 eV, where ε is 15 + 61i across c and −49 + 40i along c."]}, "run_times": {"this_property": ["r²SCAN single point with independent-particle optics (9 atoms, 500 k-points, 62 empty bands, k·p interpolation between the k-points): 18 min on 4 vCPUs (AMD EPYC)."]}}